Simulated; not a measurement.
{"formula": "VRuIrGa", "space_group": "F-43m", "property": "optical response and colour of a metal", "method": {"name": "r²SCAN", "program": "dft", "known_error": "In our tests on 21 metals, its reflectance near 633 nm missed the measured one by 4 percentage points in the median, but by 19 to 28 in copper, TiN and AuAl₂, and in an earlier test by 38 in VN."}, "notes": ["The spectrum is that of independent particles, without local fields or spin–orbit coupling. The free electrons' damping isn't calculated, but taken as 0.1 eV. The transitions between bands are smeared by 0.1 eV, and their lifetimes, which would smooth peaks and dips, are left out.", "A reflectance is a flat surface's at normal incidence, and the colour is that of its mirror reflection in daylight. They and ε are means over polarisations. The film is free-standing and has that mean ε, and the sunlight is AM1.5G. The sphere is far smaller than the wavelength, and a value for a range is a mean over photon energy. The dip is the lowest clear local minimum from 390 to 750 nm, and its place is only rough.", "These are the figures of the magnetic order that is given, and can change much with that order. The plasma energy and colour can be far off if the moments are false.", "The lowest plasmon is taken as the first energy at which ε₁ rises through zero with an ε₂ under 2, or under 5 if that zero is sharp. The strongest peak of energy loss can lie far higher. Over 8 eV ε₁ often grazes zero, so the plasmon can be many eV wide, and another zero could have counted. Its energy hasn't been tested against measurement.", "The remaining notes are on the crystal's structure and ground state.", "r²SCAN can give a metal moments that are too large, or that the real one lacks, and can choose the wrong order."], "caution": "The crystal's structure or ground state is in some doubt; see the notes after the results.", "values": {"unscreened_plasma_energy_of_free_electrons_eV": 2.36, "lowest_plasmon_eV": 20.61, "interband_onset_eV": null, "reflectance_percent": {"450 nm": 53, "550 nm": 57, "633 nm": 56, "650 nm": 56}, "permittivity_at_633_nm": {"ε1": 23, "ε2": 31}, "dip_in_reflectance": {"wavelength_nm": 460, "reflectance_percent": 53}, "interband_ε2": {"0.5 eV": 23, "0.75 eV": 19, "1 eV": 15, "1.25 eV": 15, "1.5 eV": 23, "2 eV": 32, "3 eV": 32, "5 eV": 11}, "colour_CIELAB": {"L*": 80, "a*": -1, "b*": 2, "C*": 3}, "sunlight_absorbed_by_an_opaque_piece_percent": 46, "daylight_through_a_10_nm_film_percent": 12, "absorption_of_a_small_sphere_in_water_um2_per_um3": {"400 to 700 nm": 6.6, "700 to 1350 nm": 1.9}, "mean_interband_ε2_from_800_to_2500_nm": 18}, "structure": {"cell": {"a": 6.013}, "sites": [["V", "4a", 0, 0, 0], ["Ru", "4c", 0.25, 0.25, 0.25], ["Ir", "4d", 0.75, 0.75, 0.75], ["Ga", "4b", 0.5, 0.5, 0.5]], "relaxed_in": "r²SCAN", "starting_structure": "a calculated one from the Alexandria database"}, "ground_state": {"method": "r²SCAN", "program": "dft", "energy_above_hull_meV_per_atom": 35, "magnetic_order": "ferromagnetic", "kind_of_order_is_decided_in_this_method": false}, "notes_on_the_results": {"notes": ["The mean ε₁ first rises through zero at 0.36 eV, but with an ε₂ of 36 that is too damped to count as a plasmon. The lowest zero that is sharp, or has little loss, is the plasmon at 20.61 eV.", "Up to 8 eV, the mean ε₂ of the transitions between bands has local peaks of 32 at 2.2 eV and 33 at 3.1 eV. It is already over 1 at 0.3 eV, the lowest energy that is looked at, so no onset is given. A clear window, in which it stays under 1 just above the plasmon, is looked for only where the plasmon lies under 5 eV.", "The absorption of a small sphere of it in water has no strong, clear peak between 0.5 and 5 eV, but rises to 47 μm² per μm³ by 5 eV. The sphere's plasmon needs ε₁ near −3.5 and a small ε₂.", "The remaining notes are on the crystal's structure and ground state.", "The magnetic order is undecided, since the lowest states are too close to rank with confidence."]}, "run_times": {"this_property": ["r²SCAN single point with independent-particle optics (4 atoms, 16×16×16 k-mesh, 64 bands, k·p interpolation between the k-points, spin-polarised): 56 s on 4 vCPUs (AMD EPYC)."]}}